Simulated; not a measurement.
{"formula": "BeZnSi2As4", "space_group": "I-4", "property": "doping limits", "method": {"name": "r²SCAN supercells of the charged native defects, at one k-point, corrected for their size, and set against HSE06's band edges", "program": "VASP 6.6.1, with our DFT code for the band edges and the permittivity, and pydefect 0.10.1 for the correction", "known_error": "Where two crystals' limits differed by 0.75 eV or more, the one with the lower value had reached the higher measured carrier density in 26 of 26 p-type pairs, mostly against three oxides, and 36 of 47 n-type ones, and in wide gaps the limits can be too hopeful by 0.7 eV or more."}, "notes": ["The limits are from vacancies of Be, Zn, Si and As; interstitial Be, Zn, Si and As; the antisites As on Be, As on Zn, As on Si, Be on As, Zn on As, Si on Be, Si on Zn, Be on Si, Zn on Si and Si on As. Net charges are in brackets, with any spin. With its electrons paired, each is taken at its usual charges, or, if it has none, at growing charges of both signs, up to one that is too great for it, and beyond 4 only as far as its ions' full charges lead. Unpaired electrons are tried where one of those states has a level for them. A listed state needn't be the defect's stable one anywhere in the gap, and at a high charge may include carriers that the host traps beside it. The supercell has 48 atoms, and its images lie 10.2 Å apart. There, at one mean-value k-point, away from Γ, VASP relaxed 88 defect structures with PBEsol, and then, with r²SCAN, each defect's best at each charge that it held. A relaxation stops, often at its first step in the second functional, once it is predicted to gain under 4 meV more in the first or 8 meV in the second, and that gain is counted. One that runs out of steps may have up to 50 meV left. The size correction (after Kumagai and Oba) uses a static permittivity of 11.5 to 11.7 by axis.", "A limit is the Fermi level at which the first of these native defects costs nothing, and says nothing of whether a dopant dissolves or is shallow.", "The remaining notes are on the crystal's structure and ground state.", "The gap in r²SCAN is typically 20 to 30% too narrow, by our tests."], "values": {"host_band_gap_eV": 1.76, "p_type_limit_above_valence_band_eV": -0.23, "n_type_limit_below_conduction_band_eV": 0.38, "growth_for_these_limits": "the best for each doping"}, "structure": {"cell": {"a": 5.464, "c": 10.814}, "sites": [["Be", "2a", 0, 0, 0], ["Zn", "2c", 0, 0.5, 0.25], ["Si", "2b", 0, 0, 0.5], ["Si", "2d", 0, 0.5, 0.75], ["As", "8g", 0.2374, 0.248, 0.8802]], "relaxed_in": "r²SCAN", "starting_structure": "a calculated one from the Open Quantum Materials Database"}, "ground_state": {"method": "r²SCAN", "program": "our DFT code", "energy_above_hull_meV_per_atom": 10, "magnetic_order": "none"}, "notes_on_the_results": {"notes": ["Aligned by the mean electrostatic potential, HSE06's valence-band top lies 0.23 eV below r²SCAN's, and its conduction-band bottom 0.12 eV above r²SCAN's, whose gap is 1.42 eV with the supercell's settings. The chemical potentials are bounded by the crystal's competing phases, calculated in our DFT code with r²SCAN at 0 K. Any lower form of its own formula is ignored. These energies put the crystal 10 meV per atom above its competing phases of other formulas, which is within the functional's error, so it is taken as level with them, which narrows the chemical potentials' range or fixes them.", "p-type limit: −0.23 eV, counted from the valence-band top into the gap, and so inside the band. Only with the Fermi level there would As on Si (+) and Si on Zn (2+) cost nothing. By HSE06's edges that is too near the edge to tell whether p-type doping is hindered. This is with chemical potentials, counted from the elements at 0 K, of −0.28 eV for Be, −0.21 eV for Zn, −0.43 eV for Si and −0.24 eV for As, in equilibrium with solid BeSiAs₂ from the Materials Project, solid ZnSiAs₂ from the Materials Project and solid Zn₃As₂ from the Materials Project.", "In that growth, with the Fermi level at the valence-band top, the formation energies, in the order in which the donors would pin it, are 0.23 eV for As on Si (+), 0.46 eV for Si on Zn (2+), 0.54 eV for Si on Be (2+), 1.71 eV for As on Zn (3+), 1.18 eV for interstitial Be (2+), 1.84 eV for As on Be (3+), 1.42 eV for interstitial Zn (2+), 1.57 eV for As on Zn (2+, spin 1/2), 1.68 eV for As on Be (2+, spin 1/2), 4.47 eV for interstitial Si (4+), 3.56 eV for interstitial As (3+), 4.22 eV for interstitial Si (3+, spin 1/2), 1.66 eV for Si on Be (+, spin 1/2), 3.44 eV for interstitial As (2+, spin 1/2), 1.79 eV for Zn on As (+), 1.80 eV for Si on Zn (+, spin 1/2), 3.74 eV for interstitial Si (2+), 1.91 eV for As on Zn (+), 1.99 eV for As on Be (+), 2.38 eV for the As vacancy (+), 2.45 eV for interstitial Be (+, spin 1/2), 2.49 eV for interstitial Zn (+, spin 1/2), 2.61 eV for Be on As (+), 3.33 eV for interstitial As (+) and 4.39 eV for interstitial Si (+, spin 1/2). Where a defect costs more at a greater charge, by these energies it never takes that charge with the Fermi level in the gap. As on Si (+) has 4 As at 2.45 Å, where Si had 4 As at 2.36 Å.", "n-type limit: 0.38 eV, counted from the conduction-band bottom into the gap. With the Fermi level there, Be on Si (2−) costs nothing. This is with chemical potentials, counted from the elements at 0 K, of −0.85 eV for Be, −0.78 eV for Zn, −0.16 eV for Si and −0.09 eV for As, in equilibrium with solid BeSiAs₂ from the Materials Project, solid ZnSiAs₂ from the Materials Project, solid SiAs (structure by analogy) and solid SiAs₂ from the Materials Project. The limit depends on how stable solid SiAs really is, for which only a predicted structure was used.", "In that growth, with the Fermi level at the conduction-band bottom, the formation energies, in the order in which the acceptors would pin it, are −0.76 eV for Be on Si (2−), −0.70 eV for the Be vacancy (2−), −0.68 eV for Zn on Si (2−), −0.40 eV for the Zn vacancy (2−), 1.09 eV for the Si vacancy (4−), 1.05 eV for the Si vacancy (3−, spin 1/2), 0.45 eV for Si on As (−), 0.52 eV for Zn on Si (−, spin 1/2), 0.54 eV for Be on Si (−, spin 1/2), 0.55 eV for the Be vacancy (−, spin 1/2), 2.65 eV for the As vacancy (4−, spin 1/2), 2.00 eV for the As vacancy (3−), 3.16 eV for Be on As (3−), 3.34 eV for Zn on As (3−), 2.24 eV for the As vacancy (2−, spin 1/2), 2.65 eV for Zn on As (2−, spin 1/2), 4.06 eV for interstitial As (3−), 2.79 eV for Be on As (2−, spin 1/2), 3.30 eV for interstitial As (2−, spin 1/2), 2.07 eV for the As vacancy (−), 2.57 eV for Zn on As (−), 2.93 eV for interstitial As (−) and 2.96 eV for Be on As (−). Where a defect costs more at a greater charge, by these energies it never takes that charge with the Fermi level in the gap. Be on Si (2−) has 4 As at 2.27 Å, where Si had 4 As at 2.37 Å.", "The As vacancy (3+), the As vacancy (2+), Be on As (3+), Be on As (2+), Zn on As (3+) and Zn on As (2+) are left out, since each doesn't hold that charge here, and takes electrons from the valence band or from distant atoms. Whether a defect holds a charge was tested only in PBEsol or r²SCAN, so a state that is left out might be held with the Fermi level between r²SCAN's band edge and HSE06's. The p-type limit lies beyond r²SCAN's own band edge, so such a state could pin the Fermi level sooner. A hole or an electron in a wide orbital that is made of a band's own states is taken to move with that band's edge from r²SCAN to HSE06. The formation energies above include that change, which is 0.12 eV for interstitial Be (+, spin 1/2), 0.23 eV for interstitial Si (3+, spin 1/2), 0.12 eV for Si on Zn (+, spin 1/2), 0.23 eV for the Be vacancy (−, spin 1/2), 0.23 eV for Be on Si (−, spin 1/2), 0.23 eV for Zn on As (3−) and 0.23 eV for Zn on Si (−, spin 1/2)."]}, "run_times": {"this_property": ["Our DFT code, r²SCAN single point (8 atoms, 75 k-points): 8 s on 4 vCPUs (AMD EPYC).", "Our DFT code, HSE06 single point with band energies (8 atoms, 5×5×5 k-mesh, bands at 4 k-points): 80 s on 16 vCPUs (AMD EPYC).", "Our DFT code, r²SCAN single point with band energies (8 atoms, 128 k-points, bands at 4 k-points): 11 s on 4 vCPUs (AMD EPYC).", "Our DFT code, r²SCAN DFPT Γ-point phonons, permittivity and Born charges with their ground state (8 atoms, 128 k-points, 432-point k-mesh for the density and further k-points of its own for the field's response): 55 s on 16 vCPUs (AMD EPYC).", "pydefect, finite-size charge corrections, 136 runs: 2 to 3 s each on 4 vCPUs, summing to 6.1 min.", "Its runs, timed or not, include those on the perfect crystal, and any on an element, but not those behind its hull of competing phases."]}}